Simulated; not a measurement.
{"material": "amorphous Si₅₁Li₃₄Ge₁₅ oxide", "nominal_atomic_percent": {"Ge": 6.02, "Li": 13.65, "O": 59.84, "Si": 20.48}, "how_its_cells_were_made": "The learned potential PET-MAD-S 1.6 cooled 6 melts of about 102 atoms (starting temperature 4000 to 4400 K) at 110 to 120 K/ps, with its pressure corrected to DFT's, to 45% of their starting temperature, and then to 300 K in a few ps. VASP, in r²SCAN+rVV10 without spin, then relaxed each glass's atoms and volume at 0 K. Springs kept the hot anions from pairing. So fast a quench leaves more disorder than a real glass has, and the composition may really crystallise or unmix.", "cell": "Number 2 of 6. One cell's values scatter about the glass's.", "atoms_in_the_cell": {"Ge": 6, "Li": 14, "O": 61, "Si": 21}, "structure": {"method": "A learned potential's quench, last relaxed in r²SCAN+rVV10 by our DFT code.", "cubic_cell_side_angstrom": 10.692, "positions_angstrom": {"Ge": [[0.46, 7.85, 0.37], [2.32, 10.68, 3.63], [5.28, 1.14, 3.09], [1.02, 10.53, 9.97], [6.68, 5.73, 0.81], [0.07, 2.32, 2.8]], "Li": [[1.91, 7.9, 5.27], [3.05, 1.04, 1.15], [5.78, 8.2, 2.53], [4.15, 0.46, 6.05], [7.95, 3.52, 9.72], [8.16, 3.52, 1.93], [6.32, 3.82, 4.38], [3.66, 0.61, 8.77], [9.96, 4.94, 0.6], [3.87, 5.35, 5.91], [10.57, 8.1, 7.78], [5.14, 7.23, 5.12], [3.36, 8.82, 10.19], [1.53, 10.61, 6.78]], "O": [[5.04, 8.33, 8.49], [10.21, 2.62, 7.11], [9.82, 6.93, 1.21], [7.39, 8.63, 9.56], [5.16, 1.76, 1.39], [9.06, 6.6, 3.81], [4.09, 7.04, 2.49], [6.16, 8.35, 4.26], [1.19, 3.15, 9.07], [0.64, 4.01, 3.14], [0.18, 8.49, 6.03], [3.76, 2.77, 8.26], [10.11, 2.17, 4.42], [7.55, 5.37, 5.82], [6.66, 0.03, 3.27], [6.18, 0.28, 10.12], [2.73, 10.59, 10.29], [9.4, 2.33, 9.56], [0.71, 0.68, 8.4], [8.79, 10.68, 10.46], [2.82, 5.15, 8.85], [2.44, 0.37, 5.26], [1.88, 3.96, 6.7], [7.69, 2.08, 0.68], [5.5, 4.87, 1.78], [10.66, 9.96, 3.85], [2.58, 7.76, 8.66], [3.88, 0.08, 2.76], [8.01, 1.71, 5.96], [8.4, 9.48, 5.1], [5.77, 6.64, 10.32], [0.33, 1.1, 0.22], [5.73, 2.89, 9.8], [0.73, 6.36, 10.04], [1.53, 1.28, 2.64], [9.46, 0.77, 2.12], [6.97, 6.56, 7.97], [3.35, 9.97, 7.46], [10.21, 0.26, 6.18], [8.69, 8.92, 2.5], [8.02, 4.81, 0.36], [2.29, 7.97, 0.78], [5.21, 4.58, 7.2], [8.13, 4.13, 3.66], [6.15, 10.48, 5.85], [7.2, 3.81, 8.06], [9.92, 2.95, 1.36], [0.3, 8.92, 9.59], [0.32, 9.36, 1.38], [3.66, 7.48, 6.26], [5.2, 2.31, 4.29], [7.71, 0.06, 8.0], [1.46, 6.52, 2.62], [0.82, 6.19, 7.45], [2.32, 8.84, 3.44], [1.79, 5.69, 4.94], [3.16, 4.58, 2.87], [10.07, 4.94, 5.59], [5.08, 5.47, 4.41], [7.2, 7.01, 1.91], [5.73, 1.74, 7.36]], "Si": [[7.55, 10.26, 9.55], [6.3, 7.53, 9.07], [6.95, 0.84, 6.8], [3.67, 8.42, 7.56], [4.52, 5.46, 2.93], [9.36, 1.5, 0.44], [6.8, 5.13, 7.22], [1.77, 6.37, 8.8], [0.86, 5.14, 6.18], [2.45, 3.7, 8.23], [5.48, 3.15, 8.16], [8.73, 7.31, 2.39], [8.72, 5.21, 4.65], [10.0, 9.6, 5.31], [1.73, 5.11, 3.38], [9.64, 1.74, 5.87], [2.57, 7.68, 2.34], [6.2, 1.75, 0.17], [10.68, 2.15, 8.6], [9.92, 9.95, 2.4], [6.88, 9.71, 4.56]]}}, "density": {"method": "The volume that VASP's r²SCAN+rVV10 gave after the learned potential's quench.", "known_error": "It was 4% from the measured density (root mean square) in 45 oxide glasses and dense films.", "g_per_cm3": 2.85}, "thermal_conductivity": {"method": "Calculated by the harmonic theory of Allen and Feldman, in r²SCAN+rVV10 without spin, by our plane-wave PAW DFT code. That relaxed the cell's atoms again at its volume, to 0.003 eV/Å, and found its force constants by perturbation theory, at 500 eV and Γ. They were interpolated to 4×4×4 wavevectors, with the long-ranged forces of the Born charges. A mode's diffusivity sums its couplings to the others by the heat flux, and we gave that sum's delta function a Gaussian's standard deviation of 1.4 meV, which is four spacings of the lower half of the modes. The modes have Bose–Einstein statistics, and the structure is frozen at every temperature. Anharmonicity, the long free paths of sound waves, any electrons' heat and a film's interfaces are left out.", "known_error": "It usually reads low, and it failed its check on films. For about 55 bulk oxide glasses at room temperature, it gave a median 0.8 of the measured value, and 0.65 to 1.1 for eight in ten. About a quarter of those were measured as diffusivities, which we multiplied by our own heat capacities. For 19 oxide and nitride films the median was 0.8 too, but that range was 0.5 to 1.6, and it predicted the changes between one laboratory's films no better than assuming none. In–Zn and In–Ga–Zn oxides read 0.45 to 0.75, and no oxide of Hf or Zr could be checked. Other temperatures are nearly unchecked, and the cold values can be much lower still, as Si₃N₄'s was at 100 K.", "at_300_k_w_per_m_k": 0.957, "along_x_y_and_z_at_300_k_w_per_m_k": [0.948, 0.9, 1.02], "by_temperature_w_per_m_k": {"100 K": 0.46, "150 K": 0.655, "200 K": 0.791, "250 K": 0.887, "300 K": 0.957, "400 K": 1.05, "500 K": 1.11, "600 K": 1.14}}, "dielectric_response": {"method": "Perturbation theory in r²SCAN+rVV10 by our DFT code, on a shifted 2×2×2 mesh, with the ions' part from the harmonic modes at Γ. One soft mode can dominate that part in a cell.", "known_error": "These weren't themselves checked against measurements. In 356 oxide cells both constants were a median 2% above those of a method in VASP, whose static constant erred by about 25% against measured oxides. That one was 1.6 to 1.8 times too high for five of nine films with much La or Zr, and only 0.4 to 0.6 of the four highest measured constants, those of Nb₂O₅, SrTa₂O₆, LaLuO₃ and a bismuth borate.", "electronic_dielectric_constant": 2.53, "static_dielectric_constant": 6.68, "mean_born_charges_e": {"Ge": 3.29, "Li": 1.08, "O": -1.69, "Si": 3.25}}, "run_times": ["r²SCAN+rVV10 relaxation, perturbation theory with a field and Allen–Feldman sums in our DFT code (102 atoms): 382 s on 16 vCPUs (AMD EPYC)."]}